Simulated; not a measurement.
{"formula": "SnSe", "space_group": "Pnma", "property": "point defect", "of": {"defect": "Se on Sn's site"}, "method": {"name": "HSE06 supercell at one k-point, with the atoms relaxed from where r²SCAN+rVV10 left them after a search in PBEsol, and corrected for its size, with r²SCAN+rVV10's changes of energy in a larger supercell of 96 atoms", "program": "VASP 6.6.1, with our DFT code for the band gap and the permittivities, and pydefect 0.10.1 for the correction", "known_error": "This sort of defect wasn't checked systematically, but donors' levels deeper than 0.1 eV were 0.3 eV from measured ones on average, and anion vacancies' 0.5 eV; those tests had no larger supercell and no relaxation in the hybrid."}, "notes": ["Charges from +2 to −2 were calculated, in a supercell of 48 atoms whose images lie 10.0 Å apart. There, at one mean-value k-point, away from Γ, VASP relaxed 21 defect structures with PBEsol, and then, with r²SCAN+rVV10, the best at each charge that the defect held. A relaxation stops, often at its first step in the second functional, once it is predicted to gain under 4 meV more in the first or 8 meV in the second, and that gain is counted. One that runs out of steps may have up to 50 meV left. The size correction (after Kumagai and Oba) uses a static permittivity of 26 to 37 by axis."], "caution": "Some of these results are doubtful; see the notes after them.", "structure": {"cell": {"a": 11.528, "b": 4.121, "c": 4.577}, "sites": [["Sn", "4c", 0.1179, 0.25, 0.1162], ["Se", "4c", 0.3536, 0.25, 0.0145]], "relaxed_in": "r²SCAN+rVV10", "starting_structure": "a calculated one from the Materials Project"}, "values": {"host_band_gap_eV": 1.04, "stable_charges": [0, -2], "further_charges_may_be_stable": true, "transition_levels": [{"charges": "0/-2", "above_valence_band_eV": 0.72, "below_conduction_band_eV": 0.33}]}, "ground_state": {"method": "r²SCAN+rVV10", "program": "our DFT code", "energy_above_hull_meV_per_atom": 0, "magnetic_order": "none"}, "notes_on_the_results": {"notes": ["VASP then relaxed the perfect cell and five of the defect's structures in HSE06, on the same lattice but without dispersion forces. The perfect cell's atoms moved by up to 0.02 Å, which gained 0.01 eV, and the defect's structures were given the same moves beforehand. The valence-band top is the perfect cell's highest level, moved by r²SCAN's step from its k-point to the true top, and the gap of 1.0 eV is HSE06's by our DFT code. These values leave out spin–orbit coupling, which narrows the ground state's gap by 0.03 eV.", "With r²SCAN+rVV10, VASP also relaxed the states that are stable or nearly so in a larger supercell, of 96 atoms whose images lie 14.7 Å apart, and corrected them likewise. That changed their energies by +0.32 eV at +2, +0.02 eV at +1, +0.11 eV at 0, +0.17 eV at −1 and +0.18 eV at −2. HSE06 wasn't run in that cell, and its energies at those charges are given the same changes.", "As the Fermi level rises through the gap, the defect's charge goes from 0 to −2. (0/−2) lies 0.72 eV above the valence-band top and 0.33 eV below the conduction-band bottom. It takes more than one electron at once (negative U), and there the charge −1 lies 0.19 eV higher. No positive state was found to be stable in the gap (though the crossing (+2/0) lies only 0.06 eV inside the valence band).", "Counting from the valence-band top, the study from r²SCAN+rVV10's energies, in the same gap, has (0/−2) at 0.67 eV.", "At a charge of 0, it has 2 Se at 2.36 Å, where Sn had 3 Se at 2.76 Å, and lies 0.8 Å off the site. At a charge of −2, it has 1 Se at 2.34 Å and 1 Sn at 2.83 Å, where Sn had 3 Se at 2.76 Å, and lies 1.7 Å off the site.", "At a charge of +2 it can rearrange, but the best such structure that was found misses being stable by 0.13 eV where it comes nearest: it has 3 Se at 2.36 to 2.45 Å, where Sn had 3 Se at 2.76 Å, and lies 0.6 Å off the site.", "The defect's own relaxation in HSE06 gained 0.06 eV at +2, 0.02 eV at 0, 0.03 eV at −1 and 0.02 eV at −2.", "The following capture's numbers are only for information, and aren't settled, since one of its two states isn't counted as stable. At a charge of −2 the defect can capture a hole from the valence-band top, which frees 0.52 eV. The atoms then rearrange, by 26.7 amu^½ Å in mass-weighted distance, and give 0.11 eV to phonons, so the emission peaks at 0.41 eV. Of that relaxation, 0.05 eV is the correction for the cell's size, mostly for the ions' polarisation beyond it. The motion and its forces are only those within the cell. An atom moves by 1.5 Å or more, so that distance is too long if a like site lies nearer. They relax too little within the cell for the phonons' energy to be told from noise, but by a classical estimate the band is 0.18 eV wide at half its height at 300 K. As it came, that energy is 18 meV, for a Huang–Rhys factor of 6.2, which is only for information. The two states' parabolas cross 0.37 eV up, which is the classical barrier to capture without light. Any error in HSE06's gap passes into these energies. This capture is at the level (−1/−2), 0.52 eV above the valence-band top and 0.52 eV below the conduction-band bottom. That isn't among the levels above, since the state at a charge of −1 misses being stable by 0.19 eV where it comes nearest. In that state, with one unpaired electron and 62% of the atoms' spin on two Se, it has 2 Se at 2.35 to 2.84 Å, where Sn had 3 Se at 2.76 Å, and lies 1.0 Å off the site.", "Not every starting structure settled in the search for a distortion that traps an electron at a charge of +2, so a lower state at a charge of +1 may have been missed.", "These further numbers aren't settled. A state at a charge of +1 isn't counted, since a carrier is held only weakly or loosely, and a distortion that wasn't calculated might trap it. If it is counted, then by HSE06's own states, at +2, +1, 0, −1 and −2, (+1/0) lies 0.05 eV above the valence-band top. The energy of so spread a hole depends on the cell. At its one k-point, the perfect crystal's highest filled level lies 0.09 eV below the valence-band top, and the hole gains up to 0.10 eV by exchange with itself.", "Places off the site weren't searched at a charge of +2, and so small an ion may lie lower at one. Only the nearest neighbours are listed, so longer bonds may be left out.", "The remaining notes are on the crystal's structure and ground state.", "At its size, the gap in r²SCAN+rVV10 is typically 20 to 40% too narrow, by our tests, and can be under half the real one."]}, "run_times": {"this_property": ["Our DFT code, r²SCAN single point, 2 runs (8 atoms): 13 s (192 k-points) and 19 s (48 k-points) on 4 vCPUs.", "Our DFT code, r²SCAN single point with band energies, 4 runs (8 atoms): from 7 s (96 k-points, bands at 4 k-points) to 11 s (48 k-points, bands at 50 k-points) on 4 vCPUs, summing to 35 s.", "Our DFT code, HSE06 single point with band energies (8 atoms, 72 k-points, bands at 7 k-points): 93 s on 16 vCPUs (AMD EPYC).", "Our DFT code, r²SCAN DFPT Γ-point phonons, permittivity and Born charges with their ground state (8 atoms, 100 k-points, 440-point k-mesh for the density and further k-points of its own for the field's response): 1.7 min on 16 vCPUs (AMD EPYC).", "pydefect, finite-size charge corrections, 27 runs: 2 to 3 s each on 4 vCPUs, summing to 60 s.", "Its runs, timed or not, include those on the perfect crystal, and the semilocal search for the defect's structures."]}}